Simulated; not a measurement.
{"formula": "Sc2ZrZn3", "space_group": "P-3m1", "property": "altermagnetism and spin splitting", "method": {"name": "r²SCAN", "program": "dft", "known_error": "Its classing of a given order agreed with a second analysis for all 137 antiferromagnets in our tests, so it is as sure as the calculated order and structure."}, "caution": "The crystal's structure or ground state is in some doubt; see the notes after the results.", "values": {"is_altermagnet": false, "largest_spin_moment_within_a_sphere_μB": 0.31}, "structure": {"cell": {"a": 4.701, "c": 5.779}, "sites": [["Sc", "2d", "1/3", "2/3", 0.334], ["Zr", "1a", 0, 0, 0], ["Zn", "1b", 0, 0, 0.5], ["Zn", "2d", "1/3", "2/3", 0.8316]], "relaxed_in": "r²SCAN", "starting_structure": "a calculated one from the Alexandria database"}, "ground_state": {"method": "r²SCAN", "program": "dft", "energy_above_hull_meV_per_atom": 17, "magnetic_order": "antiferromagnetic"}, "notes_on_the_results": {"notes": ["In the calculated order, spins are opposed in 2/3 of the Zr–Zr pairs at 4.70 Å and in all at 5.78 Å. The real crystal's pattern can be another.", "It isn't an altermagnet, since a translation takes one spin's atoms to the other's, which makes the two spins' bands the same at every k-point. None of the orders that were searched is one.", "The remaining notes are on the crystal's structure and ground state.", "Another structure of this formula, one from Alexandria in space group P4/mmm, lies 10 meV per atom below the crystal.", "DFT often gives a metal weak moments that the real one lacks, so this one's may not be real.", "In its magnetic order, a distortion strains the crystal by up to 0.4%, which is averaged out in the structure that is given."]}}